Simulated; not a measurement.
{"formula": "Sr2Co(OH)6", "space_group": "P2_1/c", "property": "orbital make-up of the electronic states", "method": {"name": "r²SCAN+U (U = 2.3 eV on Co), with Löwdin's projections of the states", "program": "our DFT code", "known_error": "In our tests on eleven compounds of Cr to Ni, VASP's U, which acts on other orbitals than our DFT code's, gave the d states 1 to 9 points more of the valence edge, in one made the lowest empty state another band's, and moved the d states' centre up by up to 0.4 eV and the anion's p down by up to 0.6 in the five where those were compared, while another choice of orbitals often changes a share by 10 to 60% of itself."}, "notes": ["Our DFT code projects the states on free atoms' orbitals, made orthogonal by Löwdin's method, and our own script averages over energy, so counts and shares are approximate.", "A shell's centre is the mean energy of the middle 80% of its filled states, over all its element's atoms, and its marks are the means around their 10% and 90% points. Its count includes its share of the bonds, so a formally empty shell has one too.", "What a shell has below the lowest energy that is counted, as in the 2s bands of N, O and F, is left out, so its count can be short.", "Energies are from the valence-band top, and states are counted down to −12 eV. A shell may have gaps between its marks, so its centre is a mean and needn't be a level. Weight in a distant band can pull a mark far out, and the centre too.", "The U lowers the filled states of the shell that it acts on and raises the empty ones, so these figures depend on its size.", "The shares of the highest filled and the lowest empty state are means over any states that are degenerate with them. Those within 0.3 eV can differ, since a flatter band nearby can outweigh that state.", "The rest of the states lies in shells that aren't named, such as most elements' outer s, or in no orbital, as between the atoms. Most metals' empty p shells aren't projected on, so their neighbours' counts and shares take in part of that weight.", "The empty d shell of Sr is projected on for the shares, and not for the counts.", "The d shell of Sr is wide enough to take in part of the neighbours' states, so its weight in the filled states can be too high.", "The remaining notes are on the crystal's structure and ground state.", "In our tests on oxides, the gap in r²SCAN with a U missed measured ones by 0.5 eV on average, and was about as often too wide as too narrow.", "r²SCAN+U can choose the wrong magnetic order, or give one to a crystal that really has none."], "caution": "The crystal's structure or ground state is in some doubt; see the notes after the results.", "structure": {"cell": {"a": 5.726, "b": 6.175, "c": 9.884, "beta": 125.07}, "sites": [["Sr", "4e", 0.2804, 0.0743, 0.7472], ["Co", "2a", 0, 0, 0], ["O", "4e", 0.1438, 0.0295, 0.2494], ["O", "4e", 0.2209, 0.7158, 0.0489], ["O", "4e", 0.3726, 0.2047, 0.0524], ["H", "4e", 0.2993, 0.5722, 0.8128], ["H", "4e", 0.2768, 0.1854, 0.4672], ["H", "4e", 0.3066, 0.7111, -0.0114]], "relaxed_in": "r²SCAN+U (U = 2.3 eV on Co)", "starting_structure": "a measured one from the Crystallography Open Database"}, "values": {"filled_shells": {"Co 3d": {"electrons_per_atom": 7.2, "centre_eV": -2.21, "lower_mark_eV": -4.7, "upper_mark_eV": -0.2}, "O 2p": {"electrons_per_atom": 5.2, "centre_eV": -3.23, "lower_mark_eV": -6.2, "upper_mark_eV": -1.4}, "H 1s": {"electrons_per_atom": 0.3, "centre_eV": -6.06, "lower_mark_eV": -6.7, "upper_mark_eV": -4.6}}, "shares_within_0.3_eV_of_the_valence_band_top_percent": {"Co 3d": 64, "O 2p": 33, "Sr 4d": 1, "the rest": 2}, "shares_within_0.3_eV_of_the_conduction_band_bottom_percent": {"Co 3d": 92, "O 2p": 4, "Sr 4d": 2, "the rest": 1}, "shares_of_the_highest_filled_state_percent": {"O 2p": 49, "Co 3d": 48, "Sr 4d": 1, "the rest": 2}, "shares_of_the_lowest_empty_state_percent": {"Co 3d": 91, "O 2p": 4, "Sr 4d": 3, "the rest": 1}}, "ground_state": {"method": "r²SCAN+U", "program": "our DFT code", "energy_above_hull_meV_per_atom": 0, "magnetic_order": "antiferromagnetic"}, "notes_on_the_results": {"notes": ["The remaining notes are on the crystal's structure and ground state.", "The electrons with a U may settle in several states, and this is the lowest that a search found in this cell."]}, "run_times": {"this_property": ["Our DFT code, r²SCAN+U single point with density of states, 2 runs (30 atoms, 60 k-points, 630-point k-mesh for the density of states, spin-polarised): 2.0 to 2.6 min each on 16 vCPUs (AMD EPYC).", "Of these, the runs added for the analysis of the shells (methods run: r²SCAN+U) used 32 vCPU-minutes.", "Of these, the runs added for the analysis of the band edges (methods run: r²SCAN+U) used 41 vCPU-minutes.", "A calculation may also rest on runs that weren't added for it."]}}